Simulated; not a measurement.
{"formula": "LiI", "space_group": "Fm-3m", "property": "the electronic and static permittivities, Born charges and optical vibrations at Γ", "method": {"name": "the dielectric response, starting from the crystal as relaxed in PBE+D3", "program": "our DFT code", "run_in": "PBE+D3", "as_run": ["Our DFT code calculated the response to a field and the vibrations at Γ by perturbation theory in PBE+D3, for the relaxed crystal."], "by_quantity": ["birefringence: PBE+D3, of the electrons alone, at long wavelengths; in size", "refractive index: PBE+D3, of the electrons alone, at long wavelengths"], "in_general": "Perturbation theory gives the electronic permittivity and, except in most magnets, the Born charges. Where it can't take the ground state's functional, another stands in. Harmonic vibrations give the ions' part. Against measurements, r²SCAN's electronic permittivity was typically 5% off (HSE06's 2%), at worst 31% high or 66% low, and the top frequency 3%. Across 120 crystals, r²SCAN's static permittivity was typically 4% off below 20, and 21% above. Our DFT code gives the electrons' response and force constants. A repeat uses VASP. Our own scripts take slopes where runs give only forces or Berry phases, impose symmetry and sum rules, find the modes, and apply Gonze and Lee's formulas."}, "notes": ["Our DFT code calculated the response to a field and the vibrations at Γ by perturbation theory in PBE+D3, for the relaxed crystal."], "values": {"electronic_permittivity": 4.35, "static_permittivity": 13.5, "refractive_index": 2.085, "birefringence": 0, "lowest_optical_vibration_at_Γ_in_cm⁻¹": 166, "highest_vibration_at_Γ_without_the_longitudinal_shift_in_cm⁻¹": 166, "highest_vibration_at_Γ_with_the_longitudinal_shift_in_cm⁻¹": 292}, "structure": {"cell": {"a": 5.862}, "sites": [["Li", "4a", 0, 0, 0], ["I", "4b", 0.5, 0.5, 0.5]], "relaxed_in": "PBE+D3", "starting_structure": "a measured one from the Crystallography Open Database"}, "notes_on_the_results": {"notes": ["Electronic permittivity ε∞, with the ions held: 4.35. Well below the gap and above the vibrations, the mean gives a refractive index of 2.085.", "Born charges in e, as means over directions: Li +1.30, I −1.30.", "Static permittivity, with the ions free and the cell held: 13.5. The ions' part comes from the vibration at 166 cm⁻¹, whose kinetic energy is 95% Li.", "Optical vibrations at Γ, without the longitudinal shift, in cm⁻¹: 166* (×3). Those marked * are infrared-active. With the field that a long polar wave brings, the highest frequency in any direction is 292 cm⁻¹."]}, "run_times": {"this_calculation": ["Our DFT code, PBE+D3 DFPT Γ-point phonons, permittivity and Born charges with their ground state (2 atoms, 6×6×6 k-mesh, 6×6×6 k-mesh for the field's response in a reduced basis): 8 s on 4 vCPUs (Intel Xeon)."]}}